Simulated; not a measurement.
{"formula": "BaSn2S5", "space_group": "Pccn", "property": "formation and cohesive energy", "units": {"formation energy": "eV per atom", "cohesive energy": "eV per atom"}, "notes": ["The measured volume is a single paper's, mostly at room temperature, and other papers' can differ from it by 1 or 2%.", "These energies are for 0 K, without zero-point motion, and without spin–orbit coupling unless their method names it.", "The starting structure is a measured one from the Crystallography Open Database, with 32 atoms in the primitive cell.", "A method without structure_from relaxed the crystal itself. Its time sums all of its runs on this crystal, with any search of magnetic orders. A method with structure_from starts from that ground state, whose runs its time leaves out, and so does one with relaxed_again_from, which then relaxes the crystal by its own method. Runs on elements and free atoms, which many crystals share, are mostly left out too. Machines differ, so like runs' times can differ severalfold. K-points are counted before symmetry."], "calculated": {"the local density approximation": [{"method": "LDA", "program": "our DFT code", "notes": ["Its PAW files were made for PBE, and in tests two programs' LDA formation energies typically differed by 0.01 eV per atom, and by 0.02 in oxides."], "values": {"formation energy": -0.904}, "volume_above_measured_percent": -5.2, "vCPU_hours": 0.28, "longest_run": "Our DFT code, LDA single point (32 atoms, 12 k-points, spin-polarised): 51 s on 4 vCPUs (Intel Xeon)"}], "GGAs": [{"method": "BLYP", "program": "our DFT code", "values": {"formation energy": -0.825}, "volume_above_measured_percent": 15.3, "vCPU_hours": 0.37, "longest_run": "Our DFT code, BLYP single point (32 atoms, 12 k-points, spin-polarised): 53 s on 4 vCPUs (AMD EPYC)"}, {"method": "PBE", "program": "VASP 6.6.1", "values": {"formation energy": -0.846}, "volume_above_measured_percent": 5.9}, {"method": "PBE", "program": "our DFT code", "values": {"formation energy": -0.851}, "volume_above_measured_percent": 5.8, "vCPU_hours": 0.35, "longest_run": "Our DFT code, PBE single point (32 atoms, 12 k-points, spin-polarised): 53 s on 4 vCPUs (AMD EPYC)"}, {"method": "PBEsol", "program": "our DFT code", "values": {"formation energy": -0.885}, "volume_above_measured_percent": -1.6, "vCPU_hours": 0.26, "longest_run": "Our DFT code, PBEsol single point (32 atoms, 12 k-points, spin-polarised): 49 s on 4 vCPUs (AMD EPYC)"}, {"method": "PBEsol", "program": "VASP 6.6.1", "values": {"formation energy": -0.88}, "volume_above_measured_percent": -1.3}, {"method": "revPBE", "program": "our DFT code", "values": {"formation energy": -0.794}, "volume_above_measured_percent": 11.6, "vCPU_hours": 0.39, "longest_run": "Our DFT code, revPBE single point (32 atoms, 12 k-points, spin-polarised): 52 s on 4 vCPUs (AMD EPYC)"}, {"method": "RPBE", "program": "our DFT code", "values": {"formation energy": -0.791}, "volume_above_measured_percent": 14.0, "vCPU_hours": 0.34, "longest_run": "Our DFT code, RPBE single point (32 atoms, 12 k-points, spin-polarised): 52 s on 4 vCPUs (Intel Xeon)"}], "GGAs with dispersion forces": [{"method": "BEEF-vdW", "program": "VASP 6.6.1", "values": {"formation energy": -0.892}, "volume_above_measured_percent": 7.1}, {"method": "optB86b-vdW", "program": "VASP 6.6.1", "values": {"formation energy": -0.936}, "volume_above_measured_percent": 0.1}, {"method": "optB88-vdW", "program": "VASP 6.6.1", "values": {"formation energy": -0.954}, "volume_above_measured_percent": 2.2}, {"method": "PBE+D3", "program": "our DFT code", "values": {"formation energy": -0.925}, "volume_above_measured_percent": -0.8, "vCPU_hours": 0.34, "longest_run": "Our DFT code, PBE+D3 single point (32 atoms, 12 k-points, spin-polarised): 52 s on 4 vCPUs (AMD EPYC)"}, {"method": "rev-vdW-DF2", "program": "VASP 6.6.1", "values": {"formation energy": -0.929}, "volume_above_measured_percent": 0.6}, {"method": "revPBE+D3", "program": "our DFT code", "values": {"formation energy": -0.951}, "volume_above_measured_percent": -2.6, "vCPU_hours": 0.28, "longest_run": "Our DFT code, revPBE+D3 single point (32 atoms, 12 k-points, spin-polarised): 55 s on 4 vCPUs (Intel Xeon)"}, {"method": "rVV10", "program": "VASP 6.6.1", "values": {"formation energy": -0.914}, "volume_above_measured_percent": 3.6}, {"method": "vdW-DF-cx", "program": "VASP 6.6.1", "values": {"formation energy": -0.927}, "volume_above_measured_percent": -1.5}, {"method": "vdW-DF2", "program": "VASP 6.6.1", "values": {"formation energy": -0.923}, "volume_above_measured_percent": 12.0}, {"method": "vdW-DF3-opt2", "program": "VASP 6.6.1", "values": {"formation energy": -0.929}, "volume_above_measured_percent": -0.2}], "meta-GGAs": [{"method": "LAK", "program": "VASP 6.6.1", "values": {"formation energy": -1.024}, "volume_above_measured_percent": 6.4}, {"method": "MS2", "program": "VASP 6.6.1", "values": {"formation energy": -0.976}, "volume_above_measured_percent": 2.6}, {"method": "r²SCAN", "program": "our DFT code", "values": {"formation energy": -1.018, "cohesive energy": 3.93}, "volume_above_measured_percent": 3.3, "vCPU_hours": 0.35, "longest_run": "Our DFT code, r²SCAN single point (32 atoms, 12 k-points, spin-polarised): 64 s on 4 vCPUs (Intel Xeon)"}, {"method": "r²SCAN", "program": "VASP 6.6.1", "values": {"formation energy": -1.02, "cohesive energy": 3.91}, "volume_above_measured_percent": 3.3}, {"method": "r²SCAN", "program": "ABINIT 10.8.3", "values": {"formation energy": -1.016}, "volume_above_measured_percent": 4.0}, {"method": "r²SCAN+D3", "program": "our DFT code", "values": {"formation energy": -1.049}, "volume_above_measured_percent": 0.5, "vCPU_hours": 0.33, "longest_run": "Our DFT code, r²SCAN+D3 single point (32 atoms, 12 k-points, spin-polarised): 62 s on 4 vCPUs (AMD EPYC)"}, {"method": "r²SCAN+D4", "program": "our DFT code", "values": {"formation energy": -1.041}, "volume_above_measured_percent": 1.2, "vCPU_hours": 0.4, "longest_run": "Our DFT code, r²SCAN+D4 single point (32 atoms, 12 k-points, spin-polarised): 63 s on 4 vCPUs (AMD EPYC)"}, {"method": "r²SCAN+rVV10", "program": "our DFT code", "values": {"formation energy": -1.047, "cohesive energy": 4.11}, "volume_above_measured_percent": 0.4, "vCPU_hours": 0.51, "longest_run": "Our DFT code, r²SCAN+rVV10 single point with band energies (32 atoms, 12 k-points, bands at 48 k-points): 31 s on 16 vCPUs (AMD EPYC)"}, {"method": "SCAN", "program": "VASP 6.6.1", "values": {"formation energy": -0.991}, "volume_above_measured_percent": 2.7}, {"method": "r²SCAN+rVV10, corrected for spin–orbit coupling", "program": "our DFT code", "structure_from": "r²SCAN+rVV10", "spin_orbit_shift_from": {"formation energy": "r²SCAN+rVV10+SOC in our DFT code"}, "values": {"formation energy": -1.044}, "vCPU_hours": 0.14, "longest_run": "Our DFT code, r²SCAN+rVV10+SOC single point with band energies (32 atoms, 12 k-points, bands at 12 k-points): 32 s on 16 vCPUs (AMD EPYC)"}, {"method": "r²SCAN, corrected for spin–orbit coupling", "program": "our DFT code", "structure_from": "r²SCAN", "spin_orbit_shift_from": {"formation energy": "r²SCAN+SOC in our DFT code"}, "values": {"formation energy": -1.015}, "vCPU_hours": 0.12, "longest_run": "Our DFT code, r²SCAN+SOC single point with band energies (32 atoms, 12 k-points, bands at 14 k-points): 28 s on 16 vCPUs (AMD EPYC)"}], "hybrid functionals": [{"method": "B3LYP", "program": "our DFT code", "values": {"formation energy": -0.924}, "volume_above_measured_percent": 11.5, "vCPU_hours": 1.9, "longest_run": "Our DFT code, B3LYP relaxation (32 atoms, 12 k-points, 8 steps): 2.2 min on 32 vCPUs (AMD EPYC)"}, {"method": "HSE06", "program": "our DFT code", "values": {"formation energy": -0.944}, "volume_above_measured_percent": 3.6, "vCPU_hours": 1.6, "longest_run": "Our DFT code, r²SCAN single point (32 atoms, 12 k-points, spin-polarised): 64 s on 4 vCPUs (Intel Xeon)"}, {"method": "HSE06", "program": "VASP 6.6.1", "values": {"formation energy": -0.937}, "volume_above_measured_percent": 3.5}, {"method": "HSE06+D3", "program": "our DFT code", "values": {"formation energy": -1.05}, "volume_above_measured_percent": -3.9, "vCPU_hours": 1.7, "longest_run": "Our DFT code, HSE06+D3 relaxation (32 atoms, 12 k-points, 8 steps): 80 s on 32 vCPUs (AMD EPYC)"}, {"method": "HSEsol", "program": "our DFT code", "values": {"formation energy": -0.974}, "volume_above_measured_percent": -1.2, "vCPU_hours": 7.4, "longest_run": "Our DFT code, HSEsol relaxation (32 atoms, 12 k-points, 6 steps): 8.6 min on 32 vCPUs (AMD EPYC)"}, {"method": "PBE0", "program": "our DFT code", "values": {"formation energy": -0.957}, "volume_above_measured_percent": 3.4, "vCPU_hours": 1.8, "longest_run": "Our DFT code, PBE0 relaxation (32 atoms, 12 k-points, 7 steps): 2.0 min on 32 vCPUs (AMD EPYC)"}, {"method": "r²SCAN0", "program": "our DFT code", "values": {"formation energy": -1.052}, "volume_above_measured_percent": 2.3, "vCPU_hours": 1.8, "longest_run": "Our DFT code, r²SCAN0 relaxation (32 atoms, 12 k-points, 7 steps): 91 s on 32 vCPUs (AMD EPYC)"}, {"method": "r²SCANh", "program": "our DFT code", "values": {"formation energy": -1.033}, "volume_above_measured_percent": 2.9, "vCPU_hours": 1.6, "longest_run": "Our DFT code, r²SCANh relaxation (32 atoms, 12 k-points, 6 steps): 81 s on 32 vCPUs (Intel Xeon)"}, {"method": "HSE06, corrected for spin–orbit coupling", "program": "our DFT code", "structure_from": "HSE06", "spin_orbit_shift_from": {"formation energy": "r²SCAN+SOC in our DFT code"}, "values": {"formation energy": -0.941}, "vCPU_hours": 1.7, "longest_run": "Our DFT code, HSE06+SOC single point with band energies (32 atoms, 8 k-points, bands at 2 k-points): 3.0 min on 32 vCPUs (AMD EPYC)"}]}, "without_a_value": [{"methods": ["AM05 in VASP"], "why": "It ran, and gave no value of this that we count. Its report says: Elemental S couldn't be calculated in AM05, so there is no formation energy."}, {"methods": ["revTPSS in VASP"], "why": "Our set-up doesn't run it."}, {"methods": ["r²SCAN-L in VASP"], "why": "Our set-up doesn't run it."}, {"methods": ["OFR2 in VASP"], "why": "Our set-up doesn't run it."}]}